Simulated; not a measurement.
{"property": "XPS core-level shifts at a defect", "host": "zinc-blende GaAs", "formula": "GaAs", "space_group": "F-43m", "defect": "As on a site of Ga next to an interstitial H", "symbol": "As_Ga–H_i(+1)", "charge": 1, "series": ["Core-level shifts of the host's atoms around an interstitial guest next to As on a site of Ga in zinc-blende GaAs"], "method": "Every value is calculated by DFT, and not measured, in the plane-wave PAW program VASP 6.6.1. The cell has 216 sites, on a lattice from r²SCAN in our DFT code, with one mean-value k-point, a cutoff of 410 eV, a finer grid for the density than usual and the PAW files As_GW, Ga_GW and H. The Ga that gets a hole has Ga_d_GW instead, whose d shell is in the valence, both with the hole and without, but not in the relaxation or the table of atoms. The start is the lowest state of this charge in an earlier search of many sites, shapes and spins, in r²SCAN and HSE06. Its relaxation is in the meta-GGA r²SCAN, as a closed shell. That state's bonds, charges and core levels are used to choose at most three atoms, within 5.5 Å of the defect. On that structure, r²SCAN, the screened hybrid HSE06 and the GGA PBEsol give each one's binding energy as the difference of two total energies (ΔSCF), without and with a whole core hole. Its electron leaves the cell, the valence electrons relax, and the atoms and the other core electrons are held. The hole has no spin, and there is no spin–orbit coupling. Such an energy holds a constant of the PAW file, so only its shift is given, from a reference in the same supercell. Our own code aligns each cell with the perfect one by its far atoms' core levels, and takes out the potential of a charged defect's images, as Kumagai and Oba's point charges (Phys. Rev. B 89, 195205) in the crystal's calculated static permittivity. Bader charges are from critic2, with the smooth valence density summed in the whole density's basins, so they can differ from all-electron ones. The warm-ups start from neutral atoms' density, which in a charged cell draws a harmless warning from VASP's mixer (BRMIX).", "definitions": "A positive shift is to a higher binding energy. It's that between two peaks of one sample, with one Fermi level, in the limit of few defects. A defect that moves the Fermi level also moves all the peaks together, which isn't counted. A charged defect's own potential is counted, with no screening by free carriers or by a nearby defect of the other sign. The initial-state part is from the Kohn–Sham core level in the ground state, and the screening part is the rest, which is negative where the electrons screen the hole better than at the reference. The final state is the one that an SCF with a closed shell reached, and there are no satellites, widths or intensities. Few atoms lie beside a dilute defect, so a shift doesn't show that its peak could be seen. A small v is a vacancy.", "lab_check": "This method missed its lab check, whose mark was a mean miss of 25%. On 36 shifts of a host's atom with one or two known bonds changed, r²SCAN's mean miss was 0.63 eV, or 56% of the measured shifts' mean size (59% in HSE06 and 52% in PBEsol). Of the 34 that were measured at 0.3 eV or more, it gave 33 the right sign and 1 almost no shift, but it gave the smaller shift of Si–H in silicon the wrong sign. All are lines of O, C, Si, Ge or As, so no metal's line was checked, and none was measured at a lone defect in a bulk crystal. They are of the same bond at a surface, at an interface or in a film, where its strain, screening and charge differ. Our shift was too large in 13 of the 14 where our defect was charged (mostly O–H), and too small in 15 of the 22 where it was neutral. On 6 shifts between two forms of a guest, mostly in heavily doped or implanted samples, r²SCAN's mean miss was 2.55 eV (89%), with every sign right. Most of that miss is from two shifts in SiO₂ between forms of opposite charge, which it made about 2.5 times too large.", "known_error": "In our tests in r²SCAN, a cell about twice as large moved 35 shifts at 16 charged defects by a mean 0.02 eV (1.5% of their mean size) and at most 0.08, and 12 shifts at 6 neutral ones by a mean 0.04 eV (6%) and at most 0.15, at a deep defect in silicon. A cutoff of 600 eV with harder PAW files for the light elements moved 20 shifts by a mean 0.01 eV (0.7%). Like atoms' core levels in the perfect cells differ by up to 0.04 eV, and mostly by under 0.01, so a shift of under 0.1 eV means little. Searching 61 defects again, with three times the random moves, found a lower state at 7 of their 183 stable charges (4%).", "notes": ["H has no core level.", "With one k-point, atoms that should be alike beside a deep defect in silicon can differ in their places and shifts, and the most shifted of them is the one given. This host's narrow gap probably gives it the same error.", "This PAW file for As freezes the shallow 3d shell that holds the hole, which can put its shifts off, above all beside O or F. "], "lines": [{"line": "As 3d", "atom": "As3", "which": "an As that is bonded to H, and is on or near a site of its own, 1.5 Å from the nearest part of the defect", "neighbours_in_r²SCAN": "1 H at 1.53 Å, 3 Ga at 2.45 to 2.46 Å and 1 As at 3.05 Å", "Bader_charge_in_r²SCAN_e": -0.24, "against": "the line of As in the perfect crystal", "shift_eV": {"r²SCAN": 0.33, "HSE06": 0.32, "PBEsol": 0.28}, "agreement_between_methods": "The three methods agree on the sign. They span 0.05 eV, or 16% of their mean size.", "parts_in_r²SCAN_eV": {"initial_state": 0.19, "screening": 0.14}, "alignment_and_images_included_in_r²SCAN_eV": 0.18, "reference_sites_in_r²SCAN": [{"neighbours": "4 Ga at 2.45 Å", "Bader_charge_e": -0.67}]}, {"line": "As 3d", "atom": "As1", "which": "of the As at and around the defect, the one with the largest initial-state shift, which is part of the defect itself, on no site of As's own or sharing one", "neighbours_in_r²SCAN": "4 As at 2.48 to 3.05 Å", "Bader_charge_in_r²SCAN_e": 0.09, "against": "the line of As in the perfect crystal", "shift_eV": {"r²SCAN": 1.33, "HSE06": 1.36, "PBEsol": 1.18}, "agreement_between_methods": "The three methods agree on the sign. They span 0.18 eV, or 14% of their mean size.", "parts_in_r²SCAN_eV": {"initial_state": 1.42, "screening": -0.09}, "alignment_and_images_included_in_r²SCAN_eV": 0.17, "reference_sites_in_r²SCAN": [{"neighbours": "4 Ga at 2.45 Å", "Bader_charge_e": -0.67}]}, {"line": "Ga 2p", "atom": "Ga17", "which": "of the Ga at and around the defect, the one with the largest initial-state shift, which is on or near a site of its own, 4.0 Å from the nearest part of the defect", "neighbours_in_r²SCAN": "4 As at 2.44 to 2.50 Å", "Bader_charge_in_r²SCAN_e": 0.66, "against": "the line of Ga in the perfect crystal", "shift_eV": {"r²SCAN": 0.29, "HSE06": 0.3, "PBEsol": 0.27}, "agreement_between_methods": "The three methods agree on the sign. They span 0.03 eV, or 10% of their mean size.", "parts_in_r²SCAN_eV": {"initial_state": 0.3, "screening": -0.01}, "alignment_and_images_included_in_r²SCAN_eV": 0.17, "reference_sites_in_r²SCAN": [{"neighbours": "4 As at 2.45 Å", "Bader_charge_e": 0.67}]}], "structure_in_r²SCAN": {"shape": "One As lies on a 4-fold site of Ga, with 4 As at 2.48 to 3.05 Å. One H lies between the sites, with 1 As at 1.53 Å. Those two atoms are 4.58 Å apart.", "largest_force_eV_per_Å": 0.03, "triplet_above_the_closed_shell_at_this_structure_and_k_point_eV": 1.47, "nearest_and_most_shifted_atoms": {"columns": "atom, x, y and z (Å from the defect's middle), Bader charge (e), and initial-state shift (eV; As 3d and Ga 2p) from its own site in the perfect crystal, or for one of the defect's own atoms from its reference. The initial-state shifts of Ga are rough here, with the d shell frozen, which has moved them by up to 0.6 eV, or more than their size", "rows": ["As1 -1.319 1.319 1.328 +0.09 +1.42", "H2 1.319 -1.319 -1.328 -0.26 –", "As3 0.441 -0.440 -0.441 -0.24 +0.19", "As4 -0.007 2.810 2.814 -0.48 +0.74", "As5 -2.809 0.007 2.814 -0.48 +0.74", "As6 -2.807 2.808 0.011 -0.48 +0.73", "As7 0.043 -2.959 -2.954 -0.64 +0.12", "As8 2.959 -0.042 -2.955 -0.64 +0.12", "As9 2.960 -2.960 -0.035 -0.65 +0.11", "Ga10 -1.425 -1.569 -1.566 +0.66 +0.13", "Ga11 1.570 1.426 -1.567 +0.66 +0.13", "Ga12 1.568 -1.568 1.427 +0.67 +0.14", "Ga13 1.479 -1.479 -4.312 +0.67 +0.18", "Ga14 1.480 -4.316 -1.474 +0.67 +0.17", "Ga15 4.316 -1.480 -1.474 +0.67 +0.17", "Ga16 1.458 1.337 4.201 +0.66 +0.32", "Ga17 1.455 4.197 1.342 +0.66 +0.33", "Ga18 -4.197 -1.455 1.342 +0.66 +0.33", "Ga19 -1.337 4.196 -1.453 +0.66 +0.32", "Ga20 -4.196 1.338 -1.453 +0.66 +0.32"]}, "primitive_cell_Å": ["2.8340 -2.8341 0.0000", "-2.8340 0.0000 -2.8340", "2.8340 2.8341 0.0000"], "supercell_matrix": [[3, 6, 3], [3, 0, 3], [3, 0, -3]], "nearest_image_Å": 17}, "run_times": ["r²SCAN relaxation in VASP, with core levels and a triplet's single point (217 atoms): 1,234 s on 16 vCPUs (Intel Xeon).", "r²SCAN relaxation of the perfect cell in VASP, with core levels (216 atoms): 655 s on 16 vCPUs (AMD EPYC).", "r²SCAN single point in VASP, and its Bader charges in critic2, 2 runs (216 to 217 atoms): 966 to 976 s each on 16 vCPUs (AMD EPYC).", "r²SCAN single points without a core hole and with each, in VASP, from a semilocal warm-up, 4 runs (216 to 217 atoms): 730 to 1,979 s each on 16 vCPUs (AMD EPYC).", "HSE06 single point without a core hole, in VASP, from a semilocal warm-up, 4 runs (216 to 217 atoms): 1,531 to 2,839 s each on 16 vCPUs (AMD EPYC, Intel Xeon).", "HSE06 single point with a core hole, in VASP, from a semilocal warm-up, 5 runs (216 to 217 atoms): 1,613 to 2,628 s each on 16 vCPUs (AMD EPYC, Intel Xeon).", "PBEsol single points without a core hole and with each, in VASP, from a semilocal warm-up, 4 runs (216 to 217 atoms): 564 to 819 s each on 16 vCPUs (AMD EPYC, Intel Xeon).", "PBEsol single point without a core hole, in VASP, from a semilocal warm-up (216 atoms): 140 s on 16 vCPUs (Intel Xeon)."]}